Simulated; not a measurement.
{"formula": "Sc3Zn3Ga2", "space_group": "Cmcm", "property": "orbital make-up of the electronic states", "method": {"name": "r²SCAN, with Löwdin's projections of the states", "program": "our DFT code", "known_error": "In our tests on 61 crystals, our DFT code and VASP agreed within 0.05 eV on a centre and 1 point on a share nine times in ten, but another choice of orbitals often changes a share by 10 to 60% of itself, and typically moves a centre by 0.1 eV, or by 0.3 for an early metal's d and 0.7 for a metal's p."}, "notes": ["Our DFT code projects the states on free atoms' orbitals, made orthogonal by Löwdin's method, and our own script averages over energy, so counts and shares are approximate.", "A shell's centre is the mean energy of the middle 80% of its filled states, over all its element's atoms, and its marks are the means around their 10% and 90% points. Its count includes its share of the bonds, so a formally empty shell has one too.", "In our tests against measurement (in arXiv:1505.05245 and arXiv:2007.11150), r²SCAN put the d states of Zn and Cd 1.6 to 3.2 eV too high.", "Energies are from the Fermi level, and states are counted down to −17 eV. A shell may have gaps between its marks, so its centre is a mean and needn't be a level. Weight in a distant band can pull a mark far out, and the centre too.", "Densities of states are of both spins, and are converged to about 5%, except beside narrow peaks and in dips. Those at the Fermi level are averaged over about 0.1 eV, so beside a steep edge they take in its tail.", "The rest of the states lies in shells that aren't named, such as most elements' outer s, or in no orbital, as between the atoms. Most metals' empty p shells aren't projected on, so their neighbours' counts and shares take in part of that weight.", "The d shell of Sc is wide enough to take in part of the neighbours' states, so its weight in the filled states and at the Fermi level can be too high."], "values": {"filled_shells": {"Sc 3d": {"electrons_per_atom": 1.9, "centre_eV": -1.61, "lower_mark_eV": -5.5, "upper_mark_eV": -0.2}, "Zn 3d": {"electrons_per_atom": 9.9, "centre_eV": -7.49, "lower_mark_eV": -7.9, "upper_mark_eV": -7.2}, "Ga 4s": {"electrons_per_atom": 1.4, "centre_eV": -6.82, "lower_mark_eV": -9.1, "upper_mark_eV": -2.9}, "Ga 4p": {"electrons_per_atom": 3.2, "centre_eV": -2.65, "lower_mark_eV": -6.4, "upper_mark_eV": -0.7}}, "states_at_the_fermi_level_per_eV_per_atom": 0.57, "mean_states_per_eV_per_atom_in_ranges_from_the_fermi_level": {"−1.5 to 0 eV": 0.59, "−0.3 to 0 eV": 0.44, "0 to 0.3 eV": 0.85, "0 to 1.5 eV": 0.62}, "shares_at_the_fermi_level_percent": {"Sc 3d": 72, "Ga 4p": 11, "Zn 3d": 1, "Ga 4s": 1, "the rest": 15}, "states_at_the_fermi_level_per_eV_per_atom_of_its_element": {"Sc 3d": 1.1, "Zn 3d": 0.017, "Ga 4s": 0.012, "Ga 4p": 0.25}}, "structure": {"cell": {"a": 4.158, "b": 10.018, "c": 13.801}, "sites": [["Sc", "4c", 0, 0.1412, 0.25], ["Sc", "8f", 0, 0.4139, 0.1114], ["Zn", "4c", 0, 0.8588, 0.25], ["Zn", "8f", 0, 0.1143, 0.036], ["Ga", "8f", 0, 0.2951, 0.6068]], "relaxed_in": "r²SCAN", "starting_structure": "a calculated one from the Alexandria database"}, "ground_state": {"method": "r²SCAN", "program": "our DFT code", "energy_above_hull_meV_per_atom": 65, "magnetic_order": "none"}, "notes_on_the_results": {"notes": ["Within 1.5 eV of the Fermi level the density of states, per eV and atom and averaged over about 0.1 eV, is highest (0.90) at +0.15 eV. It stays above half of that from −0.13 to +0.72 eV. Within 1.5 eV of the Fermi level it is lowest (0.33) at +0.85 eV."]}, "run_times": {"this_property": ["Our DFT code, r²SCAN single point with density of states (16 atoms, 243 k-points, 1,445-point k-mesh for the density of states): 81 s on 16 vCPUs (Intel Xeon)."]}}